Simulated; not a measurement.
{"formula": "TiPt", "space_group": "Pmma", "property": "altermagnetism and spin splitting", "method": {"name": "r²SCAN", "program": "dft", "known_error": "Its classing of a given order agreed with a second analysis for all 137 antiferromagnets in our tests, so it is as sure as the calculated order and structure."}, "notes": ["The values leave out spin–orbit coupling.", "The remaining notes are on the crystal's structure and ground state.", "A real form can lie above another if it is made at high pressure or temperature. DFT can also misrank two forms, as r²SCAN puts rutile above anatase, and hcp Co above bcc."], "caution": "The crystal's structure or ground state is in some doubt; see the notes after the results.", "values": {"is_altermagnet": false, "largest_spin_moment_within_a_sphere_μB": 0.33}, "structure": {"cell": {"a": 4.594, "b": 2.774, "c": 4.854}, "sites": [["Ti", "2e", 0.25, 0, 0.1992], ["Pt", "2f", 0.25, 0.5, 0.687]], "relaxed_in": "r²SCAN", "starting_structure": "a calculated one from the Materials Project"}, "ground_state": {"method": "r²SCAN", "program": "dft", "energy_above_hull_meV_per_atom": 7, "magnetic_order": "antiferromagnetic", "kind_of_order_is_decided_in_this_method": false}, "notes_on_the_results": {"notes": ["In the calculated order, spins are parallel out to 3.00 Å, and opposed in all of the Ti–Ti pairs at 3.72 Å and in none at 4.09 Å. The real crystal's pattern can be another.", "It isn't an altermagnet, since a translation takes one spin's atoms to the other's, which makes the two spins' bands the same at every k-point. None of the orders that were searched is one.", "The remaining notes are on the crystal's structure and ground state.", "The crystal lies 7 meV per atom above another structure of this formula, one built by analogy in space group P2_1/m.", "The magnetic order is undecided, since the lowest states are too close to rank with confidence. DFT often gives a metal weak moments that the real one lacks, so this one's may not be real."]}}